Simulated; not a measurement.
{"formula": "BaRhPdSb2", "space_group": "P4/nmm", "property": "relaxed structure and formation energy", "method": {"name": "r²SCAN", "program": "dft", "known_error": "On compounds other than oxides and halides in our tests, it missed measured formation enthalpies by 0.06 eV per atom and volumes by 1.6% on average. Its competing phases and elements may have used any of our builds. Put on one zero, their energies agreed within 0.13 meV per atom in nine of ten, but about one magnetic run in fifty ended in another state."}, "notes": ["A learned potential took the relaxation's first steps, and DFT finished it. No distortion of lower symmetry was looked for, except any that an order of spins or orbitals brings, so the crystal may be unstable against one.", "The values with spin–orbit coupling rest on a further run, with no atom moved. All the others leave it out.", "The hull is built from a list of measured and predicted phases of these elements, in the same method. Most of those were relaxed by a learned potential and then loosely by DFT, which in a few left the potential's cell as it was.", "In our tests the cohesive energies of 22 transition metals missed by 0.4 eV per atom on average, and a compound carries its elements' errors in proportion.", "The states at the Fermi level are averaged over about 0.1 eV.", "A label such as Sb1 counts that element's sites, in the structure's order.", "Our list of phases has no other structure of this formula, so none was compared."], "values": {"formation_energy_eV_per_atom": -0.842, "energy_above_hull_meV_per_atom": 1, "cohesive_energy_eV_per_atom": 4.18, "band_gap_eV": 0.0, "states_at_fermi_level_per_eV_per_atom": 0.52, "unenhanced_sommerfeld_coefficient_mJ_per_K2_per_mol_of_atoms": 1.22, "density_g_per_cm3": 8.24, "volume_Å3_per_atom": 23.78, "magnetic_order": "none", "formation_energy_with_spin_orbit_eV_per_atom": -0.838, "band_gap_with_spin_orbit_eV": 0.0, "states_at_fermi_level_with_spin_orbit_per_eV_per_atom": 0.52, "dimensions_of_bonding": 3, "is_polar": false, "nearest_neighbours_Å": {"Rh–Sb": 2.67, "Pd–Sb": 2.74, "Ba–Pd": 3.52}, "neighbours": {"Ba": "4 Pd at 3.52 Å, 8 Sb (4 at 3.56 and 4 at 3.59 Å) and 5 Rh (4 at 3.67 and 1 at 3.84 Å) [1 more Sb at 3.95 Å]", "Rh": "5 Sb (4 at 2.67 and 1 at 2.68 Å) and 5 Ba (4 at 3.67 and 1 at 3.84 Å)", "Pd": "4 Sb at 2.74 Å, 4 Pd at 3.37 Å and 4 Ba at 3.52 Å", "Sb1": "4 Rh at 2.67 Å, 4 Sb at 3.37 Å and 4 Ba at 3.56 Å", "Sb2": "1 Rh at 2.68 Å, 4 Pd at 2.74 Å and 4 Ba at 3.59 Å [1 more Ba at 3.95 Å]"}, "lowest_mixture_of_other_formulas": [{"formula": "BaPd2Sb2", "space_group": "P4/nmm", "share_of_atoms": 0.5, "formation_energy_eV_per_atom": -0.866, "structure_is_from": "the Materials Project"}, {"formula": "BaRh2Sb2", "space_group": "C2/c", "share_of_atoms": 0.5, "formation_energy_eV_per_atom": -0.821, "structure_is_from": "our own calculations"}], "energy_above_that_mixture_meV_per_atom": 1}, "structure": {"origin_choice": 2, "cell": {"a": 4.766, "c": 10.472}, "sites": [["Ba", "2c", 0.25, 0.25, 0.2477], ["Rh", "2c", 0.25, 0.25, 0.6146], ["Pd", "2a", 0.75, 0.25, 0], ["Sb", "2b", 0.75, 0.25, 0.5], ["Sb", "2c", 0.25, 0.25, 0.8709]], "relaxed_in": "r²SCAN", "before_relaxation": {"source": "a calculated one from the Open Quantum Materials Database", "space_group": "P4/nmm", "origin_choice": 2, "cell": {"a": 4.774, "c": 10.579}, "sites": [["Ba", "2c", 0.25, 0.25, 0.2479], ["Rh", "2c", 0.25, 0.25, 0.6163], ["Pd", "2a", 0.75, 0.25, 0], ["Sb", "2b", 0.75, 0.25, 0.5], ["Sb", "2c", 0.25, 0.25, 0.8702]]}}, "notes_on_the_results": {"notes": ["The formation energy is relative to bcc Ba, fcc Rh, fcc Pd (ferromagnetic in r²SCAN, unlike the real metal; the moments lower that metal by about 10 meV per Pd atom) and rhombohedral Sb.", "The relaxed crystal is itself among the listed phases, one from OQMD.", "No lower state came from starting with parallel or opposed spins."]}, "run_times": {"relaxation_and_ground_state": ["The learned potential PET-MAD, first guess at the structure, which DFT may not use (10 atoms): 13 s on 4 vCPUs (AMD EPYC).", "r²SCAN single point, 9 runs: from 8 s (10 atoms, 128 k-points, light settings) to 41 s (20 atoms, 64 k-points, spin-polarised, light settings) on 4 vCPUs (AMD EPYC), summing to 3.2 min.", "r²SCAN single point, 2 runs (20 atoms, 64 k-points, spin-polarised, light settings): 21 to 22 s each on 16 vCPUs (AMD EPYC).", "r²SCAN relaxation (10 atoms, 192 k-points, 5 steps): 11 s on 16 vCPUs (AMD EPYC).", "r²SCAN single point with band energies (10 atoms, 192 k-points, bands at 121 k-points): 12 s on 16 vCPUs (AMD EPYC).", "r²SCAN single point with density of states (10 atoms, 72 k-points, 576-point k-mesh for the density of states): 20 s on 4 vCPUs (AMD EPYC).", "r²SCAN+SOC single point with density of states (10 atoms, 72 k-points, 576-point k-mesh for the density of states): 25 s on 16 vCPUs (AMD EPYC).", "Together these used 39 vCPU-minutes."]}}